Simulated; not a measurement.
{"formula": "LaSc4In5", "space_group": "P4/mmm", "property": "Bader charges", "method": {"name": "r²SCAN, with Bader's analysis of the density", "program": "our DFT code", "known_error": "In our tests on over 100 crystals, our DFT code's and VASP's mean charges of an element differed by 0.01 e in the median, and by about 0.3 e at most, in perchlorates, where our DFT code's match a calculation with all the electrons."}, "notes": ["Sites are numbered by element in the order of the structure's list, and are given only where an element's atoms differ by 0.05 e or more.", "A Bader charge is not an oxidation state: in a salt it's usually smaller, and in an alloy it also counts how the atoms share the space.", "Our own script averages the atoms' charges, and gives any maximum of the density on a bond between two like atoms of a non-metal or metalloid to those atoms.", "Electrons between the atoms, as in an electride, count as an atom's unless the density has a maximum there."], "structure": {"cell": {"a": 3.631, "c": 18.149}, "sites": [["La", "1a", 0, 0, 0], ["Sc", "2g", 0, 0, 0.2176], ["Sc", "2g", 0, 0, 0.406], ["In", "1d", 0.5, 0.5, 0.5], ["In", "2h", 0.5, 0.5, 0.1239], ["In", "2h", 0.5, 0.5, 0.3118]], "relaxed_in": "r²SCAN", "starting_structure": "a calculated one from the Alexandria database"}, "values": {"mean_charges_e": {"La": 1.08, "Sc": 1.33, "In": -1.28}, "charges_of_unlike_sites_e": {"In1": -1.33, "In2": -1.24, "In3": -1.3}, "mean_basin_volumes_Å3": {"La": 25.6, "Sc": 13.6, "In": 31.8}}, "ground_state": {"method": "r²SCAN", "program": "our DFT code", "energy_above_hull_meV_per_atom": 42, "magnetic_order": "none"}, "run_times": {"this_property": ["Our DFT code, r²SCAN single point with Bader charges (10 atoms, 392 k-points): 32 s on 4 vCPUs (AMD EPYC)."]}}